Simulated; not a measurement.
{"formula": "Y3Fe5O12", "space_group": "Ia-3d", "property": "effective masses", "method": {"name": "r²SCAN+U without spin–orbit coupling or phonons, as the bare bands' conductivity masses, averaged over each edge's carriers at 300 K", "program": "The DFT code and BoltzTraP2 26.3.1", "known_error": "We have no test on magnets, whose masses depend strongly on the functional and the U."}, "notes": ["The distance to the next band is the least at one k-point, among the states within 0.1 eV of the edge.", "A density-of-states mass is that of one band with both spins which would hold as many carriers.", "The moments are held in their order, which a real crystal may have lost at 300 K. Another order, even of nearly the same energy, can halve or double a heavy mass.", "These masses can depend strongly on the U, and with the same U two codes differed by a quarter in one of our tests. Real carriers in such a crystal may hop as small polarons, which are left out.", "The remaining notes are on the crystal's structure and ground state.", "In our tests on oxides, the gap in r²SCAN with a U missed measured ones by 0.5 eV on average, and was about as often too wide as too narrow.", "r²SCAN+U can choose the wrong magnetic order, or give one to a crystal that really has none."], "structure": {"cell": {"a": 12.393}, "sites": [["Y", "24c", 0.125, 0, 0.25], ["Fe", "16a", 0, 0, 0], ["Fe", "24d", 0.375, 0, 0.25], ["O", "96h", 0.0268, 0.0569, 0.6507]], "relaxed_in": "r²SCAN+U (U = 2.5 eV on Fe)", "starting_structure": "a measured one from the Crystallography Open Database"}, "values": {"electron_mass_mₑ": 1.2, "electron_density_of_states_mass_mₑ": 0.71, "effective_density_of_conduction_states_at_300_K_per_cm3": 1.5e+19, "conduction_bottom_at": "Γ", "distance_to_the_next_conduction_band_of_its_spin_eV": 0.57, "distance_to_the_conduction_bottom_of_the_other_spin_eV": 0.6, "hole_mass_mₑ": 1.7, "hole_density_of_states_mass_mₑ": 2.0, "effective_density_of_valence_states_at_300_K_per_cm3": 7.2e+19, "valence_top_at": "Γ", "distance_to_the_next_valence_band_of_its_spin_eV": 0.0, "distance_to_the_valence_top_of_the_other_spin_eV": 0.11}, "ground_state": {"method": "r²SCAN+U", "program": "dft", "energy_above_hull_meV_per_atom": 0, "magnetic_order": "ferrimagnetic"}, "notes_on_the_results": {"notes": ["Three bands of one spin meet at the valence top, to within 5 meV."]}, "run_times": {"this_property": ["r²SCAN+U single point with band energies, 10 runs (80 atoms, 4×4×4 k-mesh, spin-polarised): from 52 s (bands at 8 k-points) to 6.1 min (bands at 104 k-points) on 16 vCPUs (AMD EPYC), summing to 37 min.", "BoltzTraP2, band interpolation and Boltzmann transport (80 atoms, 20 bands, 98 irreducible k-points): 4 s on 4 vCPUs (AMD EPYC).", "Together these used 9.9 vCPU-hours."]}}